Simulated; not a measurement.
{"capacitor": "A film of polar (Pca2₁) HfO₂ (001), 8 cation planes thick, at the polar bulk's lattice, between Ti-ended TiB₂(0001) electrodes", "model": "It's a periodic stack at 0 K, which starts as one domain with abrupt, coherent interfaces, though the search may move their outermost anions. One slab of the electrode joins the film's top to the next image's bottom, which shorts the capacitor. The cell's area is 78.5 Å², each plane has 6 of the film's cations, and the electrodes are strained onto it. Unless a change is named, the film starts stoichiometric, with each face ending in half of a plane of O, one for each outermost cation. Polarisation is counted from the cubic fluorite's, with every O kept between its two planes of cations.", "method": "Plane-wave PAW DFT in VASP 6.6.1 at 520 eV, with 2 irreducible k-points, Gaussian smearing of 0.15 eV and no spin. For each face the learned potential PET-MAD proposed structures, from a basin-hopping search of the registry and the outermost atoms' places, at one orientation of the electrode. Where it found several low ones, they were ranked by three DFT steps each, in a film of 6 cation planes whose middle was held as in the bulk. The whole stack's atoms and its third cell vector were then relaxed in r²SCAN+rVV10, with PET-MAD proposing the steps. Every other method is a single point on that structure. A barrier is the distance from the Fermi level to the film's band edge, extrapolated to its outermost cations along the straight line of the electrostatic potential at its middle's atoms, whose slope is the field. In a polar (001) fluorite that line is fitted with a tail from each face, which falls to 31% a plane, so its field is the one that the middle would have without the faces' distortions. r²SCAN+rVV10's edges are those of a crystal that repeats the film's middle, on a Γ-centred mesh and without spin–orbit coupling. Each other method's edges are those, moved by its difference from r²SCAN+rVV10 in the bulk. r²SCAN+rVV10, PBEsol, LDA and RPBE, whose gaps are too small, are each self-consistent in the whole stack, as is TASK, whose gap is wider. The values with HSE06's edges keep r²SCAN+rVV10's potential and Fermi level in the stack. The polarisation is the Berry phase of the crystal that repeats the middle, and the displacement field adds the electrons' response to the film's field, by PBEsol's optical permittivity. A layer's offset is null where it lacks a fifth or more of the bulk's anions. A contact is a pair within 1.2 times the sum of its covalent radii, and isn't a bond where anions lie between two metals.", "known_errors": "These ideal interfaces miss our marks against measured ones, which are rough, oxidised and full of defects. Our 52 barriers with HSE06's edges are a mean of 0.6 eV (28%) off, counting three that we couldn't calculate as wholly wrong, and their changes between electrodes 0.47 eV (94%), with 71% of signs right. In GaN the Fermi level always came out too near the valence band, by up to 1.2 eV. In our own tests, HSE06 in the whole stack differed from its edges alone by a mean of 0.15 eV, and by up to 0.7 (25%). An electrode twice as thick moved two stacks' barriers by up to 0.07 eV (3%), and Quantum ESPRESSO matched VASP's PBEsol barriers to a mean of 0.01 eV (under 1%). The barriers' changes on switching also miss our mark. Eight are a mean of 0.7 eV (130%) from measured ones, which is worse than guessing no change. SrRuO₃'s screening length on BaTiO₃ is 2.1 and 3.4 times two measured ones. An electrode twice as thick moved two stacks' changes by 0.05 eV (14 and 10%). Faces of nearly the same energy can have very different barriers, and the search can miss a lower one. Between HfO₂, Hf₀.₅Zr₀.₅O₂ and ZrO₂ on one electrode, beyond the usual shift between those films, 30% of the barriers differed by over 0.25 eV (14% of their mean), and the worst by 2.5 eV, which can reverse the change on switching. So such a difference may come from the face that was found, and not from the film or electrode.", "numerical_checks": "The relaxation took 8 DFT points, and left a largest force of 0.024 eV/Å. With the faces' tails fitted, r²SCAN+rVV10's voltage across the film, as the top's barrier less the bottom's, is -0.43 V, where a plain line gives -0.45. A single point with spin ended with moments of up to 0.19 µB, on Ti, and an energy 0.034 eV a cell lower. A finer k-mesh moves PBEsol's barriers by up to 0.002 eV (0.0% of its gap), and the voltage across the film from -0.328 to -0.327 V (by 1%). Spin moves r²SCAN+rVV10's barriers by up to 0.004 eV (0.1% of its gap), and the voltage across the film from -0.432 to -0.428 V (by 1%).", "the_film's_bulk": {"lattice": "stress-free", "atoms_in_its_cell": 12, "that_cell's_r²SCAN+rVV10_edges_A": [5.221, 5.012, 5.035], "angles_deg": [90.0, 90.0, 90.0], "gaps_eV": {"r²SCAN+rVV10": 4.95, "PBEsol": 4.36, "LDA": 4.28, "RPBE": 4.54, "TASK": 5.82, "HSE06": 6.12}, "the_polar_phase's_r²SCAN+rVV10_polarisation_across_the_film_uC_per_cm2": 54.8, "its_PBEsol_optical_permittivity": 5.0}, "the_electrodes": {"crystal": "AlB₂-type TiB₂", "face": "Ti-ended TiB₂(0001)", "r²SCAN+rVV10_bulk_a_b_c_A": [3.023, 3.023, 3.215], "principal_strains_to_fit_the_film_percent": [-0.3, -0.5], "atomic_planes": 7, "atoms_in_its_first_plane": {"Ti": 10}}, "on_switching": {"about": "The downward state is the upward one inverted. Each polarity has its own lowest interfaces, so these include any change in their bonding or registry, which a real electrode may not follow. The effective screening length is ε₀ times the barrier's change over the displacement field's, and is negative where that bonding outweighs the imperfect screening.", "either_electrode": {"electron_barrier_with_the_polarisation_pointing_away_less_towards_it_eV": {"r²SCAN+rVV10": 0.43, "PBEsol": 0.33, "LDA": 0.29, "RPBE": 0.38, "TASK": 0.61, "the_methods_agree_in_sign": "yes", "PBEsol_on_a_finer_k-mesh": 0.33, "r²SCAN+rVV10_with_spin": 0.43}, "r²SCAN+rVV10_effective_screening_length_A": 0.038}}, "polarised_upwards": {"outcome": "It stays polar, with 93% of the bulk's polarisation across its middle.", "between_the_outermost_cation_planes_A": 17.48, "barriers_at_the_bottom_and_top_eV": {"HSE06's edges on r²SCAN+rVV10's line-up": {"for_electrons": [1.51, 1.08], "for_holes": [4.6, 5.03]}, "r²SCAN+rVV10": {"for_electrons": [1.09, 0.65], "for_holes": [3.85, 4.28]}, "PBEsol": {"for_electrons": [0.93, 0.6], "for_holes": [3.42, 3.75]}, "LDA": {"for_electrons": [0.87, 0.58], "for_holes": [3.4, 3.68]}, "RPBE": {"for_electrons": [1.02, 0.64], "for_holes": [3.51, 3.89]}, "TASK": {"for_electrons": [1.42, 0.82], "for_holes": [4.38, 4.99]}, "PBEsol_on_a_finer_k-mesh": {"for_electrons": [0.93, 0.6], "for_holes": [3.42, 3.75]}, "r²SCAN+rVV10_with_spin": {"for_electrons": [1.09, 0.66], "for_holes": [3.85, 4.28]}}, "upward_field_in_the_film_MV_per_cm": {"r²SCAN+rVV10": -2.5, "PBEsol": -1.9, "LDA": -1.7, "RPBE": -2.2, "TASK": -3.5}, "r²SCAN+rVV10_in_the_middle": {"upward_polarisation_of_its_structure_at_no_field_uC_per_cm2": 51.0, "upward_displacement_field_uC_per_cm2": 49.9, "strain_across_the_film_percent": 0.1}, "r²SCAN+rVV10_cation_planes_from_the_bottom": {"height_A": [0.0, 2.49, 5.01, 7.53, 10.05, 12.57, 15.11, 17.48], "cations'_offset_above_their_layer's_anions_A": [null, 0.26, 0.27, 0.27, 0.27, 0.27, 0.26, null], "that_offset_in_the_bulk_A": [0.29, 0.29, 0.29, 0.29, 0.29, 0.29, 0.29, 0.29], "states_at_the_Fermi_level_per_eV_and_cation": [0.13, 0.0085, 0.00062, 0.00019, 0.00083, 0.013, 0.066, 0.29], "nearest_phase_of_each_pair_of_neighbouring_layers": ["polar upwards", "polar upwards", "polar upwards", "polar upwards", "polar upwards", "polar upwards, but distorted", "polar upwards, but distorted"], "cations'_mean_Bader_charge_e": [2.2, 2.65, 2.66, 2.66, 2.66, 2.65, 2.61, 1.76]}, "r²SCAN+rVV10_interfaces": {"bottom": {"outermost_cations_to_the_electrode's_first_plane_A": 2.8, "that_plane's_buckling_A": 0.11, "outermost_non-metals'_heights_beyond_those_cations_A": {"O": [1.37, 1.38, 1.51, 1.54, 1.59, 1.59]}, "contacts_from_the_film_to_the_electrode": [{"pair": "O–Ti", "per_nm2": 22.9, "shortest_and_mean_A": [2.05, 2.16]}, {"pair": "Hf–Ti", "per_nm2": 25.5, "shortest_and_mean_A": [2.99, 3.43]}], "Bader_charge_of_the_electrode's_nearer_half_e_per_nm2": 6.04, "outermost_non-metals'_mean_Bader_charges_e": {"O": -1.4}, "search": "PET-MAD relaxed 192 structures, and DFT tried 4. In J/m² over the chosen one they had 0.00, 0.09, 0.11, 0.22 in r²SCAN+rVV10, roughly, and 0.00, 0.04, 0.06, 0.20 on PET-MAD."}, "top": {"outermost_cations_to_the_electrode's_first_plane_A": 2.61, "that_plane's_buckling_A": 0.2, "outermost_non-metals'_heights_beyond_those_cations_A": {"O": [1.17, 1.18, 1.24, 1.24, 1.37, 1.41]}, "contacts_from_the_film_to_the_electrode": [{"pair": "O–Ti", "per_nm2": 22.9, "shortest_and_mean_A": [2.08, 2.2]}, {"pair": "Hf–Ti", "per_nm2": 25.5, "shortest_and_mean_A": [2.85, 3.26]}], "the_film_is_reconstructed_here": "Its atoms under the outermost cations lie up to 1.0 Å from the bulk's sites.", "Bader_charge_of_the_electrode's_nearer_half_e_per_nm2": 6.03, "outermost_non-metals'_mean_Bader_charges_e": {"O": -1.39}, "search": "PET-MAD relaxed 192 structures, and DFT tried 4. In J/m² over the chosen one they had 0.08, 0.01, 0.00, 0.16 in r²SCAN+rVV10, roughly, and -0.01, -0.00, 0.00, 0.02 on PET-MAD."}}, "r²SCAN+rVV10_structure": {"formula": "O96Hf48Ti40B60", "cell_A": [[5.221, 0.0, 0.0], [0.0, 15.035, 0.0], [1.34, 6.099, 32.456]], "only_these_atoms_are_printed": "those from 0.7 Å inside the outermost cations' planes to 3.7 Å outside", "atoms_x_y_z_A": "Ti 1.69 6.99 -2.85; Ti 4.38 14.47 -2.84; Ti 1.76 13.05 -2.84; Ti 4.30 5.53 -2.84; Ti 4.28 11.54 -2.79; Ti 1.74 4.04 -2.77; Ti 4.35 8.47 -2.77; Ti 1.67 0.96 -2.76; Ti 1.66 9.99 -2.75; Ti 4.28 2.51 -2.73; O 0.83 5.52 -1.59; O 3.45 7.00 -1.59; O 3.52 13.14 -1.54; O 0.92 14.35 -1.51; O 0.90 8.48 -1.38; O 3.51 4.05 -1.37; Hf 5.08 9.98 -0.06; Hf 2.47 2.61 -0.05; Hf 2.37 7.61 0.02; Hf 5.03 0.07 0.03; Hf 4.97 4.99 0.03; Hf 2.40 12.54 0.03; Hf 2.53 10.47 17.36; Hf 5.00 2.12 17.43; Hf 4.84 7.44 17.45; Hf 2.24 5.12 17.51; Hf 1.90 14.68 17.58; Hf 4.50 13.02 17.58; O 3.91 5.77 18.66; O 1.26 6.98 18.66; O 1.28 1.32 18.72; O 3.94 11.34 18.73; O 3.94 8.59 18.86; O 1.35 10.02 18.89; Ti 0.38 14.67 19.99; Ti 3.00 13.06 20.01; Ti 2.98 1.15 20.03; Ti 0.41 11.53 20.08; Ti 0.43 5.59 20.08; Ti 3.03 7.10 20.11; Ti 3.14 4.16 20.12; Ti 0.48 2.60 20.15; Ti 0.47 8.60 20.15; Ti 3.08 10.04 20.18"}}, "run_times": ["r²SCAN+rVV10 relaxation of the film's bulk crystal in VASP (12 atoms): 678 s on 32 vCPUs (AMD EPYC).", "r²SCAN+rVV10, PBEsol, LDA, RPBE, TASK band edges of the film's bulk crystal in VASP (12 atoms): 100 s on 32 vCPUs (AMD EPYC).", "HSE06 band edges of the film's bulk crystal in VASP (12 atoms): 1,671 s on 32 vCPUs (AMD EPYC).", "r²SCAN+rVV10 Berry phases and PBEsol optical permittivity of the film's bulk crystal in VASP (12 atoms): 1,045 s on 32 vCPUs (AMD EPYC).", "r²SCAN+rVV10 relaxation of an electrode's bulk crystal in VASP (3 atoms): 195 s on 16 vCPUs (AMD EPYC).", "search for an interface's structure with the learned potential PET-MAD, 2 runs (172 atoms): 908 to 1,011 s each on 32 vCPUs (AMD EPYC, Intel Xeon).", "first relaxation of a capacitor with the learned potential PET-MAD, 8 runs (208 to 244 atoms): 19 to 26 s each on 8 vCPUs (AMD EPYC, Intel Xeon).", "r²SCAN+rVV10 relaxation of a capacitor in VASP, with steps from PET-MAD, 8 runs (208 to 244 atoms): 3,177 to 7,894 s each on 32 vCPUs (AMD EPYC, Intel Xeon).", "r²SCAN+rVV10 single point of a capacitor in VASP, with Bader charges by critic2 (244 atoms): 3,824 s on 32 vCPUs (AMD EPYC).", "PBEsol, LDA, RPBE single points of a capacitor in VASP (244 atoms): 10,059 s on 32 vCPUs (AMD EPYC).", "PBEsol single point of a capacitor in VASP (244 atoms): 13,175 s on 32 vCPUs (AMD EPYC).", "r²SCAN+rVV10 single point of a capacitor with spin in VASP (244 atoms): 12,314 s on 32 vCPUs (AMD EPYC).", "TASK single point of a capacitor in VASP (244 atoms): 4,207 s on 32 vCPUs (AMD EPYC).", "r²SCAN+rVV10 band edges and Berry phase of a crystal that repeats the film's middle in VASP (12 atoms): 115 s on 32 vCPUs (AMD EPYC)."]}